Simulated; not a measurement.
{"material": "amorphous B₆₅Al₁₉Si₁₀Mg₆ oxide", "nominal_atomic_percent": {"Al": 7.54, "B": 25.79, "Mg": 2.38, "O": 60.32, "Si": 3.97}, "how_its_cells_were_made": "The learned potential PET-MAD-S 1.6 cooled 6 melts of about 99 atoms (starting temperature 3100 to 3600 K) at 84 to 100 K/ps, with its pressure corrected to DFT's, to 45% of their starting temperature, and then to 300 K in a few ps. VASP, in r²SCAN+rVV10 without spin, then relaxed each glass's atoms and volume at 0 K. Springs kept the hot anions from pairing. So fast a quench leaves more disorder than a real glass has, and the composition may really crystallise or unmix.", "cell": "Number 2 of 6. One cell's values scatter about the glass's.", "atoms_in_the_cell": {"Al": 7, "B": 25, "Mg": 3, "O": 59, "Si": 4}, "structure": {"method": "A learned potential's quench, last relaxed in r²SCAN+rVV10 by our DFT code.", "cubic_cell_side_angstrom": 10.81, "positions_angstrom": {"Al": [[3.62, 2.49, 7.32], [10.54, 3.32, 5.2], [2.9, 5.47, 7.07], [3.77, 0.81, 4.66], [9.97, 7.15, 5.62], [0.97, 2.33, 0.95], [3.53, 8.5, 3.32]], "B": [[6.62, 4.91, 9.2], [7.52, 8.38, 5.14], [6.13, 3.69, 7.25], [8.57, 0.36, 8.34], [10.31, 0.58, 4.45], [1.58, 1.66, 3.81], [5.11, 9.15, 5.54], [8.05, 10.62, 4.41], [10.31, 1.12, 9.8], [2.01, 6.04, 9.51], [3.58, 6.03, 4.51], [5.13, 0.68, 0.42], [0.96, 8.89, 7.22], [9.85, 4.61, 1.04], [7.43, 9.0, 8.47], [9.84, 2.31, 7.75], [1.36, 9.93, 3.9], [4.4, 5.48, 9.39], [5.63, 9.22, 10.18], [0.92, 5.51, 3.84], [2.07, 9.43, 9.36], [10.49, 6.33, 10.3], [3.47, 8.92, 0.44], [3.32, 2.34, 10.22], [2.58, 3.77, 4.94]], "Mg": [[7.93, 5.34, 5.28], [5.49, 3.72, 4.78], [2.02, 4.92, 1.01]], "O": [[10.51, 2.21, 8.96], [2.72, 3.77, 6.43], [5.59, 5.32, 10.04], [8.14, 8.04, 7.81], [3.22, 5.7, 10.15], [6.86, 4.62, 3.67], [7.72, 5.67, 9.02], [2.7, 2.39, 4.46], [5.85, 10.46, 10.69], [3.72, 9.09, 1.73], [7.01, 10.66, 3.52], [0.36, 1.65, 4.78], [5.23, 2.76, 6.77], [9.25, 5.96, 6.79], [10.76, 8.34, 6.57], [4.37, 9.77, 4.51], [2.57, 2.94, 0.41], [2.98, 6.45, 5.66], [4.1, 6.89, 3.62], [10.24, 3.22, 6.86], [9.68, 5.85, 0.46], [4.25, 1.35, 10.46], [5.36, 1.04, 1.71], [5.24, 1.69, 4.17], [3.05, 10.23, 8.76], [1.75, 6.06, 8.22], [8.8, 1.42, 7.49], [6.57, 4.55, 6.31], [6.16, 8.33, 5.28], [6.49, 3.69, 8.57], [0.23, 1.02, 0.1], [1.13, 2.04, 2.61], [1.6, 5.62, 2.72], [10.78, 6.26, 4.41], [1.02, 8.97, 8.61], [2.01, 9.47, 6.5], [2.19, 0.29, 3.9], [0.02, 10.2, 4.06], [10.02, 6.85, 9.16], [0.19, 3.91, 0.84], [3.13, 2.69, 8.93], [1.85, 8.74, 3.73], [9.35, 0.18, 9.46], [4.33, 5.41, 8.05], [8.79, 4.14, 1.73], [4.69, 9.37, 6.82], [7.56, 10.31, 8.08], [3.46, 0.84, 6.5], [7.44, 2.27, 2.75], [9.14, 3.82, 4.32], [1.06, 6.22, 10.51], [2.22, 9.1, 10.67], [8.99, 0.82, 4.48], [6.57, 8.58, 9.42], [3.68, 4.59, 4.36], [8.29, 7.29, 4.91], [1.2, 4.26, 4.66], [4.48, 8.53, 10.38], [8.19, 9.58, 5.24]], "Si": [[6.28, 1.2, 3.0], [8.05, 3.73, 3.08], [8.76, 6.58, 8.2], [3.3, 10.15, 7.17]]}}, "density": {"method": "The volume that VASP's r²SCAN+rVV10 gave after the learned potential's quench.", "known_error": "It was 4% from the measured density (root mean square) in 45 oxide glasses and dense films.", "g_per_cm3": 2.09}, "thermal_conductivity": {"method": "Calculated by the harmonic theory of Allen and Feldman, in r²SCAN+rVV10 without spin, by our plane-wave PAW DFT code. That relaxed the cell's atoms again at its volume, to 0.003 eV/Å, and found its force constants by perturbation theory, at 500 eV and Γ. They were interpolated to 4×4×4 wavevectors, with the long-ranged forces of the Born charges. A mode's diffusivity sums its couplings to the others by the heat flux, and we gave that sum's delta function a Gaussian's standard deviation of 1.9 meV, which is four spacings of the lower half of the modes. The modes have Bose–Einstein statistics, and the structure is frozen at every temperature. Anharmonicity, the long free paths of sound waves, any electrons' heat and a film's interfaces are left out.", "known_error": "It usually reads low, and it failed its check on films. For about 55 bulk oxide glasses at room temperature, it gave a median 0.8 of the measured value, and 0.65 to 1.1 for eight in ten. About a quarter of those were measured as diffusivities, which we multiplied by our own heat capacities. For 19 oxide and nitride films the median was 0.8 too, but that range was 0.5 to 1.6, and it predicted the changes between one laboratory's films no better than assuming none. In–Zn and In–Ga–Zn oxides read 0.45 to 0.75, and no oxide of Hf or Zr could be checked. Other temperatures are nearly unchecked, and the cold values can be much lower still, as Si₃N₄'s was at 100 K.", "at_300_k_w_per_m_k": 0.645, "along_x_y_and_z_at_300_k_w_per_m_k": [0.759, 0.532, 0.644], "by_temperature_w_per_m_k": {"100 K": 0.313, "150 K": 0.431, "200 K": 0.52, "250 K": 0.59, "300 K": 0.645, "400 K": 0.727, "500 K": 0.785, "600 K": 0.826}}, "dielectric_response": {"method": "Perturbation theory in r²SCAN+rVV10 by our DFT code, on a shifted 2×2×2 mesh, with the ions' part from the harmonic modes at Γ. One soft mode can dominate that part in a cell.", "known_error": "These weren't themselves checked against measurements. In 356 oxide cells both constants were a median 2% above those of a method in VASP, whose static constant erred by about 25% against measured oxides. That one was 1.6 to 1.8 times too high for five of nine films with much La or Zr, and only 0.4 to 0.6 of the four highest measured constants, those of Nb₂O₅, SrTa₂O₆, LaLuO₃ and a bismuth borate.", "electronic_dielectric_constant": 2.21, "static_dielectric_constant": 4.02, "mean_born_charges_e": {"Al": 2.72, "B": 2.17, "Mg": 2.01, "O": -1.56, "Si": 3.2}}, "run_times": ["r²SCAN+rVV10 relaxation, perturbation theory with a field and Allen–Feldman sums in our DFT code (98 atoms): 346 s on 16 vCPUs (AMD EPYC)."]}